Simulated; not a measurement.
{"material": "W on BeTe(110)", "family": "semiconductors under one contact", "design": {"semiconductor": "BeTe", "face": "(110)", "contact": "W"}, "name": "W on BeTe(110)", "semiconductor": "BeTe", "semiconductor_face": "(110)", "contact": "W", "contact_structure": "bcc", "contact_space_group": "Im-3m", "spin": "none, so any magnetic order is left out", "terminating_element": null, "segregated_element": null, "method": "Periodic cells of alternating semiconductor and contact, each with two interfaces and its own orientation of the contact, which takes the strain. The learned potential PET-MAD chose each cell's endings and arrangement. Our DFT code then relaxed all but the semiconductor's middle in r²SCAN (PAW, 480 eV). A barrier joins r²SCAN's Fermi level to the bulk's HSE06 band edges through the electrostatic potential in that middle, with spin–orbit coupling in the valence edge. It and the interface energy are means of the cell's two interfaces. The interface energy is against the bulk semiconductor and the strained contact, whose strain energy is the learned potential's, at the chemical potentials given, and against the pure element for any added atoms. A relaxation has settled once its forces are under 0.12 eV/Å and the next step promises under 0.03 eV, or once they are under 0.35 eV/Å and two steps have gained under 0.03 eV.", "check_against_measurements": {"summary": "The calculated electron barriers were compared with 84 published values, for cleanly laid metals and a few silicides on 16 semiconductors, and their difference between two semiconductors under one contact was 0.42 eV off (root mean square), or 0.38 eV without two partly finished cases. Diamond, SiC, GaN and ZnO were then set aside, as their barriers had been 0.6 to 1.2 eV off in separate checks of changing the contact, and on the other eleven it was 0.30 eV off, against 0.58 eV for predicting none, with barriers that were 0.16 eV too low on average, and nearly 0.4 eV on ZnS, ZnTe and CdTe. The difference between two contacts on one III–V crystal was worse than predicting none, and so was that between two nitrides or other such compounds on Si or Ge. On Ge, counting a later comparison, six of the seven contacts that were calculated under 0.35 eV measure 0.49 to 0.60. The ordered alloys, InAs, GaSb, AlSb, AlP, BP, BAs, BeTe, CdSe, the polar faces of CdS, compound contacts on any of these but Si and Ge, hole barriers, interface energies and the effect of changing the face are unchecked.", "properties": {"electron barrier": {"bar": "missed, with an error in a change of 0.42 eV, against a bar of 0.40 and 1.50 for predicting no change, once two partly finished cases are counted", "least_change_taken_as_resolved": "0.45 eV"}}, "failed": {"a barrier's change between two contacts on one III–V crystal": "an error in a change of 0.22 eV, against a bar of 0.40 and 0.17 for predicting no change", "a barrier's change between two nitrides or other such compounds on Si or Ge": "an error in a change of 0.36 eV, against a bar of 0.40 and 0.26 for predicting no change"}}, "notes": ["every interface is clean and at 0 K; the search lets the outer 3 to 4 Å of each crystal mix, which for a reactive metal can take up most or all of the contact, as that may be only 11 Å thick", "the search is short and can miss the lowest arrangement, and the barriers have no image lowering or band bending", "the k-mesh is shifted to leave out the zone's centre, so states at a band's very edge aren't sampled; a negative barrier means that the Fermi level lies in the band, and its size is rough", "VASP supplied the band edges' small steps from the k-mesh to the true extrema, and the spin–orbit shift"], "caution": "Some of these results are doubtful; see the notes after them.", "electron_barrier_eV": 1.41, "hole_barrier_eV": 1.0, "hse06_band_gap_eV": 2.41, "interface_energy_J_per_m2": 2.22, "values_are": "means over the cells", "cells_without_a_result": 0, "barrier_standard_error_eV": 0.1, "barrier_standard_error_is": "from these cells' scatter", "chemical_potentials_against_the_elements_eV": {"Be": -0.47, "Te": -0.47, "W": 0.0}, "cells": [{"contact_face": "(100)", "contact_strains_percent": [3.1, -2.8], "area_angstrom2": 90.6, "formula": "Be55Te60W72", "electron_barrier_eV": 1.48, "hole_barrier_eV": 0.93, "interface_energy_J_per_m2": 2.08, "k_mesh": [4, 2, 1], "largest_force_eV_per_angstrom": 0.076, "relaxation_settled": true, "thickest_mixed_layer_angstrom": 0.0, "contact_atoms": 72, "contact_atoms_over_3.6_angstrom_from_the_semiconductors": 39, "structure_from_the_learned_potential": {"lattice_angstrom": [[4.002, 5.66, 0.0], [-12.007, 5.66, 0.0], [-3.811, 2.91, 44.298]], "species": ["W", "W", "W", "W", "W", "W", "W", "W", "W", "W", "W", "W", "W", "W", "W", "W", "W", "W", "W", "W", "W", "W", "W", "W", "W", "W", "W", "Be", "Be", "Be", "Te", "Te", "Te", "Te", "Te", "Te", "Te", "Te", "Te", "Te", "Be", "Be", "Be", "Be", "Be", "Te", "Te", "Te", "Te", "Be", "Be", "Be", "Be", "Be", "Be", "Be", "Te", "Te", "Te", "Te", "Te", "Te", "Te", "Te", "Be", "Be", "Be", "Be", "Te", "Te", "Te", "Te", "Be", "Be", "Be", "Be", "Te", "Te", "Te", "Te", "Be", "Be", "Be", "Be", "Te", "Te", "Te", "Te", "Be", "Be", "Be", "Be", "Te", "Te", "Te", "Te", "Be", "Be", "Be", "Be", "Te", "Te", "Te", "Te", "Be", "Be", "Be", "Be", "Te", "Te", "Te", "Te", "Be", "Be", "Be", "Be", "Te", "Te", "Te", "Te", "Be", "Be", "Be", "Be", "Be", "Be", "Be", "Be", "Te", "Te", "Te", "Te", "Te", "Te", "Te", "Te", "Te", "Te", "Be", "Be", "Be", "Be", "W", "W", "W", "W", "W", "W", "W", "W", "W", "W", "W", "W", "W", "W", "W", "W", "W", "W", "W", "W", "W", "W", "W", "W", "W", "W", "W", "W", "W", "W", "W", "W", "W", "W", "W", "W", "W", "W", "W", "W", "W", "W", "W", "W", "W"], "cartesian_positions_angstrom": [[-2.097, 4.085, -20.852], [1.024, 3.459, -20.836], [-5.227, 4.702, -20.839], [1.468, 6.604, -20.837], [-1.665, 7.224, -20.832], [-8.34, 5.329, -20.822], [-7.874, 8.484, -20.818], [-11.437, 5.972, -20.81], [-4.773, 7.846, -20.81], [-0.311, 5.364, -19.292], [-3.885, 2.813, -19.285], [-6.545, 6.599, -19.253], [-3.448, 5.958, -19.241], [-9.677, 7.216, -19.242], [-6.109, 9.733, -19.22], [-0.742, 2.212, -19.217], [2.812, 4.706, -19.22], [-7.015, 3.454, -19.198], [-2.101, 4.067, -17.77], [-5.219, 4.668, -17.749], [1.051, 3.507, -17.721], [-8.427, 5.449, -17.708], [-7.784, 8.329, -17.692], [1.417, 6.635, -17.682], [-1.632, 7.231, -17.643], [-11.455, 5.935, -17.595], [-4.78, 7.843, -17.586], [-0.358, 5.248, -16.768], [-3.379, 5.858, -16.738], [-0.761, 2.325, -16.646], [-6.105, 9.726, -15.921], [-3.853, 2.945, -15.924], [-6.467, 6.227, -15.873], [-9.785, 7.55, -15.862], [2.794, 6.013, -15.381], [-3.144, 7.654, -15.31], [0.011, 4.342, -12.199], [-3.995, 4.358, -12.158], [-7.988, 9.969, -12.119], [-8.0, 4.362, -12.134], [-1.989, 3.23, -11.549], [1.994, 3.214, -11.536], [-5.994, 3.237, -11.531], [-5.982, 8.879, -11.508], [0.007, 5.643, -10.095], [-1.995, 1.411, -10.016], [-1.992, 7.072, -10.011], [-10.008, 7.072, -9.993], [-5.99, 7.066, -9.986], [-8.001, 11.305, -10.054], [-3.992, 5.648, -10.061], [-8.004, 5.66, -10.051], [-1.997, 2.829, -7.995], [-1.994, 8.492, -7.992], [-10.009, 8.498, -7.986], [-5.999, 8.498, -7.983], [0.0, 4.258, -8.03], [-3.994, 4.25, -8.017], [-8.004, 9.912, -8.012], [-7.998, 4.253, -8.016], [-6.004, 7.075, -6.004], [-2.001, 7.075, -6.004], [-10.006, 7.075, -6.004], [-2.001, 1.415, -6.004], [-8.005, 5.66, -6.004], [-4.002, 5.66, -6.004], [0.0, 0.0, -6.004], [0.0, 5.66, -6.004], [-8.005, 4.245, -4.002], [-4.002, 4.245, -4.002], [-8.005, 9.905, -4.002], [0.0, 4.245, -4.002], [-6.004, 8.49, -4.002], [-6.004, 2.83, -4.002], [2.001, 2.83, -4.002], [-2.001, 2.83, -4.002], [-6.004, 7.075, -2.001], [-2.001, 7.075, -2.001], [-10.006, 7.075, -2.001], [-2.001, 1.415, -2.001], [-8.005, 5.66, -2.001], [-4.002, 5.66, -2.001], [0.0, 0.0, -2.001], [0.0, 5.66, -2.001], [-8.005, 4.245, 0.0], [-4.002, 4.245, 0.0], [-8.005, 9.905, 0.0], [0.0, 4.245, 0.0], [-6.004, 8.49, 0.0], [-6.004, 2.83, 0.0], [2.001, 2.83, 0.0], [-2.001, 2.83, 0.0], [-6.004, 7.075, 2.001], [-2.001, 7.075, 2.001], [-10.006, 7.075, 2.001], [-2.001, 1.415, 2.001], [-8.005, 5.66, 2.001], [-4.002, 5.66, 2.001], [0.0, 0.0, 2.001], [0.0, 5.66, 2.001], [-8.005, 4.245, 4.002], [-4.002, 4.245, 4.002], [-8.005, 9.905, 4.002], [0.0, 4.245, 4.002], [-6.004, 8.49, 4.002], [-6.004, 2.83, 4.002], [2.001, 2.83, 4.002], [-2.001, 2.83, 4.002], [-6.004, 7.075, 6.004], [-2.001, 7.075, 6.004], [-10.006, 7.075, 6.004], [-2.001, 1.415, 6.004], [-8.005, 5.66, 6.004], [-4.002, 5.66, 6.004], [0.0, 0.0, 6.004], [0.0, 5.66, 6.004], [-8.011, 9.872, 8.001], [-8.01, 4.228, 8.005], [-4.002, 4.239, 8.002], [-0.002, 4.228, 8.007], [-2.0, 8.483, 8.033], [-2.006, 2.81, 8.05], [-10.016, 8.457, 8.051], [-6.007, 8.452, 8.074], [-0.013, 0.362, 9.519], [-0.004, 6.048, 9.521], [-4.013, 6.053, 9.527], [-8.003, 6.04, 9.53], [-1.999, 7.186, 10.113], [-10.021, 7.137, 10.133], [-2.003, 1.5, 10.142], [-6.01, 7.158, 10.196], [-3.016, 4.776, 13.024], [-8.756, 9.316, 13.2], [-6.301, 3.664, 13.764], [-5.547, 10.286, 13.766], [0.42, 5.955, 13.782], [-0.128, 2.338, 13.822], [-8.968, 7.5, 14.617], [-2.861, 6.47, 14.641], [-5.906, 6.975, 14.682], [-3.212, 3.122, 14.666], [-1.387, 4.492, 15.441], [1.643, 3.882, 15.479], [-4.582, 5.078, 15.513], [-7.218, 8.864, 15.531], [-7.643, 5.642, 15.567], [-4.169, 8.314, 15.568], [-1.025, 7.61, 15.629], [-10.809, 6.332, 15.636], [-1.895, 1.346, 15.705], [3.427, 5.096, 17.113], [-9.032, 7.6, 17.113], [-0.107, 2.615, 17.138], [-2.8, 6.356, 17.133], [-3.225, 3.221, 17.138], [0.317, 5.711, 17.151], [-6.351, 3.847, 17.152], [-5.467, 10.117, 17.156], [-5.91, 6.975, 17.17], [-1.457, 4.474, 18.7], [-4.569, 5.099, 18.712], [1.648, 3.837, 18.71], [-4.135, 8.239, 18.72], [-7.689, 5.729, 18.72], [-7.251, 8.868, 18.717], [-1.016, 7.615, 18.728], [-10.803, 6.354, 18.732], [-1.904, 1.328, 18.749], [-3.235, 3.217, 20.297], [0.317, 5.73, 20.304], [-0.128, 2.582, 20.301], [-6.35, 3.841, 20.298], [-2.793, 6.357, 20.296], [-5.47, 10.131, 20.299], [-5.911, 6.985, 20.298], [3.424, 5.096, 20.296], [-9.027, 7.614, 20.292], [-4.57, 5.103, 21.894], [-1.01, 7.621, 21.894], [-1.462, 4.474, 21.896], [-7.693, 5.732, 21.881], [-4.127, 8.247, 21.881], [-10.812, 6.355, 21.9], [-7.25, 8.874, 21.893], [-1.909, 1.327, 21.902], [1.646, 3.839, 21.896]]}, "structure_relaxed_in_r2scan": {"lattice_angstrom": [[4.002, 5.66, 0.0], [-12.007, 5.66, 0.0], [-3.804, 2.909, 44.4]], "species": ["W", "W", "W", "W", "W", "W", "W", "W", "W", "W", "W", "W", "W", "W", "W", "W", "W", "W", "W", "W", "W", "W", "W", "W", "W", "W", "W", "Be", "Be", "Be", "Te", "Te", "Te", "Te", "Te", "Te", "Te", "Te", "Te", "Te", "Be", "Be", "Be", "Be", "Be", "Te", "Te", "Te", "Te", "Be", "Be", "Be", "Be", "Be", "Be", "Be", "Te", "Te", "Te", "Te", "Te", "Te", "Te", "Te", "Be", "Be", "Be", "Be", "Te", "Te", "Te", "Te", "Be", "Be", "Be", "Be", "Te", "Te", "Te", "Te", "Be", "Be", "Be", "Be", "Te", "Te", "Te", "Te", "Be", "Be", "Be", "Be", "Te", "Te", "Te", "Te", "Be", "Be", "Be", "Be", "Te", "Te", "Te", "Te", "Be", "Be", "Be", "Be", "Te", "Te", "Te", "Te", "Be", "Be", "Be", "Be", "Te", "Te", "Te", "Te", "Be", "Be", "Be", "Be", "Be", "Be", "Be", "Be", "Te", "Te", "Te", "Te", "Te", "Te", "Te", "Te", "Te", "Te", "Be", "Be", "Be", "Be", "W", "W", "W", "W", "W", "W", "W", "W", "W", "W", "W", "W", "W", "W", "W", "W", "W", "W", "W", "W", "W", "W", "W", "W", "W", "W", "W", "W", "W", "W", "W", "W", "W", "W", "W", "W", "W", "W", "W", "W", "W", "W", "W", "W", "W"], "cartesian_positions_angstrom": [[-2.098, 4.089, -20.935], [1.024, 3.46, -20.913], [-5.226, 4.717, -20.908], [1.465, 6.608, -20.92], [-1.663, 7.235, -20.903], [-8.336, 5.347, -20.895], [-7.874, 8.485, -20.896], [-11.438, 5.984, -20.878], [-4.77, 7.849, -20.883], [-0.314, 5.363, -19.358], [-3.883, 2.814, -19.329], [-6.552, 6.619, -19.258], [-3.438, 5.97, -19.293], [-9.667, 7.22, -19.255], [-6.11, 9.746, -19.319], [-0.746, 2.203, -19.291], [2.801, 4.701, -19.302], [-7.011, 3.462, -19.285], [-2.088, 4.064, -17.876], [-5.194, 4.679, -17.86], [1.013, 3.508, -17.816], [-8.447, 5.37, -17.77], [-7.781, 8.458, -17.786], [1.434, 6.618, -17.796], [-1.648, 7.241, -17.723], [-11.447, 5.868, -17.67], [-4.79, 7.922, -17.664], [-0.399, 5.268, -16.79], [-3.32, 5.784, -16.677], [-0.779, 2.361, -16.636], [-6.097, 9.721, -15.896], [-3.865, 2.992, -16.03], [-6.45, 6.144, -15.988], [-9.78, 7.586, -15.991], [2.76, 6.032, -15.433], [-3.149, 7.633, -15.339], [0.0, 4.332, -12.168], [-4.011, 4.335, -12.134], [-7.995, 9.972, -12.089], [-8.014, 4.358, -12.11], [-2.001, 3.202, -11.554], [1.991, 3.204, -11.521], [-6.014, 3.207, -11.538], [-5.991, 8.862, -11.498], [-0.002, 5.641, -10.077], [-2.003, 1.402, -9.998], [-2.005, 7.058, -9.998], [-10.012, 7.064, -9.975], [-5.999, 7.055, -9.971], [-8.008, 11.305, -10.036], [-4.004, 5.637, -10.051], [-8.01, 5.653, -10.036], [-2.002, 2.83, -7.992], [-2.002, 8.489, -7.992], [-10.012, 8.498, -7.982], [-6.004, 8.496, -7.981], [-0.002, 4.258, -8.02], [-4.001, 4.249, -8.01], [-8.006, 9.914, -8.002], [-8.004, 4.253, -8.005], [-6.004, 7.075, -6.004], [-2.001, 7.075, -6.004], [-10.006, 7.075, -6.004], [-2.001, 1.415, -6.004], [-8.005, 5.66, -6.004], [-4.002, 5.66, -6.004], [0.0, 0.0, -6.004], [0.0, 5.66, -6.004], [-8.005, 4.245, -4.002], [-4.002, 4.245, -4.002], [-8.005, 9.905, -4.002], [0.0, 4.245, -4.002], [-6.004, 8.49, -4.002], [-6.004, 2.83, -4.002], [2.001, 2.83, -4.002], [-2.001, 2.83, -4.002], [-6.004, 7.075, -2.001], [-2.001, 7.075, -2.001], [-10.006, 7.075, -2.001], [-2.001, 1.415, -2.001], [-8.005, 5.66, -2.001], [-4.002, 5.66, -2.001], [0.0, 0.0, -2.001], [0.0, 5.66, -2.001], [-8.005, 4.245, 0.0], [-4.002, 4.245, 0.0], [-8.005, 9.905, 0.0], [0.0, 4.245, 0.0], [-6.004, 8.49, 0.0], [-6.004, 2.83, 0.0], [2.001, 2.83, 0.0], [-2.001, 2.83, 0.0], [-6.004, 7.075, 2.001], [-2.001, 7.075, 2.001], [-10.006, 7.075, 2.001], [-2.001, 1.415, 2.001], [-8.005, 5.66, 2.001], [-4.002, 5.66, 2.001], [0.0, 0.0, 2.001], [0.0, 5.66, 2.001], [-8.005, 4.245, 4.002], [-4.002, 4.245, 4.002], [-8.005, 9.905, 4.002], [0.0, 4.245, 4.002], [-6.004, 8.49, 4.002], [-6.004, 2.83, 4.002], [2.001, 2.83, 4.002], [-2.001, 2.83, 4.002], [-6.004, 7.075, 6.004], [-2.001, 7.075, 6.004], [-10.006, 7.075, 6.004], [-2.001, 1.415, 6.004], [-8.005, 5.66, 6.004], [-4.002, 5.66, 6.004], [0.0, 0.0, 6.004], [0.0, 5.66, 6.004], [-8.013, 9.856, 7.986], [-8.006, 4.219, 7.992], [-3.998, 4.236, 7.996], [-0.002, 4.217, 7.991], [-1.994, 8.481, 8.027], [-2.004, 2.806, 8.043], [-10.017, 8.45, 8.044], [-6.004, 8.452, 8.066], [-0.019, 0.332, 9.521], [-0.004, 6.03, 9.522], [-4.001, 6.03, 9.558], [-8.005, 6.018, 9.541], [-1.991, 7.19, 10.097], [-10.03, 7.12, 10.104], [-2.003, 1.49, 10.116], [-6.008, 7.151, 10.174], [-2.994, 4.78, 13.03], [-8.791, 9.298, 13.205], [-6.295, 3.601, 13.84], [-5.593, 10.42, 13.832], [0.407, 5.993, 13.828], [-0.119, 2.297, 13.884], [-8.88, 7.421, 14.523], [-2.905, 6.545, 14.584], [-5.924, 6.997, 14.635], [-3.205, 3.085, 14.62], [-1.4, 4.513, 15.505], [1.633, 3.923, 15.533], [-4.577, 5.084, 15.56], [-7.228, 8.903, 15.585], [-7.639, 5.655, 15.673], [-4.175, 8.312, 15.676], [-1.016, 7.607, 15.708], [-10.798, 6.373, 15.72], [-1.89, 1.325, 15.751], [3.432, 5.111, 17.168], [-9.011, 7.624, 17.137], [-0.104, 2.637, 17.153], [-2.802, 6.36, 17.151], [-3.22, 3.231, 17.161], [0.313, 5.728, 17.178], [-6.343, 3.852, 17.175], [-5.458, 10.133, 17.18], [-5.909, 6.99, 17.186], [-1.447, 4.483, 18.754], [-4.557, 5.094, 18.753], [1.655, 3.852, 18.76], [-4.129, 8.254, 18.775], [-7.683, 5.735, 18.779], [-7.246, 8.891, 18.763], [-1.009, 7.622, 18.773], [-10.794, 6.371, 18.776], [-1.893, 1.342, 18.782], [-3.226, 3.224, 20.345], [0.321, 5.74, 20.334], [-0.117, 2.595, 20.334], [-6.34, 3.852, 20.322], [-2.791, 6.37, 20.329], [-5.469, 10.143, 20.329], [-5.904, 6.994, 20.336], [3.428, 5.114, 20.338], [-9.016, 7.626, 20.331], [-4.563, 5.106, 21.928], [-1.005, 7.621, 21.927], [-1.454, 4.481, 21.94], [-7.688, 5.735, 21.93], [-4.118, 8.251, 21.911], [-10.805, 6.376, 21.933], [-7.238, 8.882, 21.931], [-1.9, 1.339, 21.931], [1.657, 3.852, 21.944]]}}, {"contact_face": "(100)", "contact_strains_percent": [3.1, -2.8], "area_angstrom2": 90.6, "formula": "Be59Te64W72", "electron_barrier_eV": 1.43, "hole_barrier_eV": 0.98, "interface_energy_J_per_m2": 2.19, "k_mesh": [4, 4, 1], "largest_force_eV_per_angstrom": 0.057, "relaxation_settled": true, "thickest_mixed_layer_angstrom": 0.0, "contact_atoms": 72, "contact_atoms_over_3.6_angstrom_from_the_semiconductors": 39, "structure_from_the_learned_potential": {"lattice_angstrom": [[8.005, 5.66, 0.0], [-8.005, 5.66, 0.0], [1.486, -4.475, 46.773]], "species": ["W", "W", "W", "W", "W", "W", "W", "W", "W", "W", "W", "W", "W", "W", "W", "W", "W", "W", "W", "W", "W", "W", "W", "W", "W", "W", "W", "Be", "Be", "Be", "Te", "Te", "Te", "Te", "Te", "Te", "Te", "Te", "Te", "Te", "Be", "Be", "Be", "Be", "Te", "Be", "Te", "Te", "Te", "Be", "Be", "Be", "Be", "Be", "Be", "Be", "Te", "Te", "Te", "Te", "Te", "Te", "Te", "Te", "Be", "Be", "Be", "Be", "Te", "Te", "Te", "Te", "Be", "Be", "Be", "Be", "Te", "Te", "Te", "Te", "Be", "Be", "Be", "Be", "Te", "Te", "Te", "Te", "Be", "Be", "Be", "Be", "Te", "Te", "Te", "Te", "Be", "Be", "Be", "Be", "Te", "Te", "Te", "Te", "Be", "Be", "Be", "Be", "Te", "Te", "Te", "Te", "Be", "Be", "Be", "Be", "Te", "Te", "Te", "Te", "Be", "Be", "Be", "Be", "Be", "Be", "Te", "Be", "Te", "Te", "Te", "Be", "Be", "Be", "Be", "Be", "Te", "Te", "Te", "Te", "Te", "Te", "Te", "Te", "Te", "Te", "Be", "Be", "Be", "Be", "W", "W", "W", "W", "W", "W", "W", "W", "W", "W", "W", "W", "W", "W", "W", "W", "W", "W", "W", "W", "W", "W", "W", "W", "W", "W", "W", "W", "W", "W", "W", "W", "W", "W", "W", "W", "W", "W", "W", "W", "W", "W", "W", "W", "W"], "cartesian_positions_angstrom": [[5.444, 4.705, -20.813], [0.098, 8.477, -20.8], [-6.111, 5.338, -20.799], [2.773, 6.591, -20.787], [-0.781, 1.573, -20.792], [-3.441, 3.451, -20.784], [-1.681, 5.965, -20.777], [-4.336, 7.859, -20.769], [1.002, 4.082, -20.759], [-0.322, 10.693, -19.269], [2.328, 8.79, -19.241], [1.452, 1.891, -19.208], [-3.903, 5.642, -19.191], [0.539, 6.282, -19.201], [-1.218, 3.772, -19.18], [3.222, 4.398, -19.168], [4.988, 6.888, -19.193], [-2.112, 8.19, -19.161], [5.515, 4.722, -17.73], [-6.155, 5.338, -17.704], [2.614, 6.677, -17.651], [0.199, 8.471, -17.644], [-1.71, 6.028, -17.614], [-0.763, 1.555, -17.638], [-3.448, 3.351, -17.626], [1.085, 4.058, -17.588], [-4.377, 7.844, -17.557], [-0.353, 10.644, -16.775], [-3.947, 5.529, -16.692], [-1.208, 3.83, -16.7], [3.444, 4.557, -15.963], [0.394, 6.214, -15.838], [2.404, 8.977, -15.804], [1.377, 1.742, -15.843], [-2.935, 7.046, -15.28], [-2.215, 2.216, -15.348], [0.013, 10.008, -12.184], [0.015, 4.337, -12.161], [-3.993, 4.357, -12.133], [4.02, 4.347, -12.13], [-1.994, 3.214, -11.558], [2.007, 8.899, -11.529], [-1.98, 8.882, -11.538], [2.013, 3.226, -11.531], [6.014, 7.073, -10.007], [0.007, 11.305, -10.081], [2.006, 7.079, -10.004], [-1.989, 7.074, -10.001], [-5.999, 7.075, -10.001], [0.01, 5.647, -10.071], [-3.995, 5.657, -10.053], [4.008, 5.661, -10.054], [-1.997, 2.834, -7.991], [2.004, 8.498, -7.988], [2.002, 2.839, -7.986], [-1.994, 8.498, -7.988], [0.005, 9.917, -8.025], [0.002, 4.254, -8.021], [4.008, 4.255, -8.017], [-3.996, 4.254, -8.016], [2.001, 7.075, -6.004], [-2.001, 7.075, -6.004], [-2.001, 1.415, -6.004], [2.001, 1.415, -6.004], [-4.002, 5.66, -6.004], [-8.005, 5.66, -6.004], [0.0, 5.66, -6.004], [4.002, 5.66, -6.004], [-4.002, 4.245, -4.002], [0.0, 9.905, -4.002], [0.0, 4.245, -4.002], [4.002, 4.245, -4.002], [-2.001, 8.49, -4.002], [2.001, 2.83, -4.002], [2.001, 8.49, -4.002], [-2.001, 2.83, -4.002], [-2.001, 7.075, -2.001], [2.001, 1.415, -2.001], [2.001, 7.075, -2.001], [-2.001, 1.415, -2.001], [0.0, 0.0, -2.001], [4.002, 5.66, -2.001], [-4.002, 5.66, -2.001], [0.0, 5.66, -2.001], [0.0, 9.905, 0.0], [4.002, 4.245, 0.0], [-4.002, 4.245, 0.0], [0.0, 4.245, 0.0], [2.001, 2.83, 0.0], [-2.001, 2.83, 0.0], [-2.001, 8.49, 0.0], [2.001, 8.49, 0.0], [2.001, 1.415, 2.001], [-2.001, 1.415, 2.001], [-2.001, 7.075, 2.001], [2.001, 7.075, 2.001], [4.002, 5.66, 2.001], [0.0, 5.66, 2.001], [-8.005, 5.66, 2.001], [-4.002, 5.66, 2.001], [4.002, 4.245, 4.002], [0.0, 4.245, 4.002], [0.0, 9.905, 4.002], [-4.002, 4.245, 4.002], [-2.001, 2.83, 4.002], [2.001, 8.49, 4.002], [2.001, 2.83, 4.002], [-2.001, 8.49, 4.002], [-2.001, 1.415, 6.004], [2.001, 7.075, 6.004], [2.001, 1.415, 6.004], [-2.001, 7.075, 6.004], [0.0, 5.66, 6.004], [-4.002, 5.66, 6.004], [4.002, 5.66, 6.004], [0.0, 0.0, 6.004], [-4.001, 4.252, 8.012], [-0.003, 4.253, 8.014], [-0.0, 9.912, 8.019], [4.0, 4.254, 8.02], [1.997, 2.838, 7.985], [-2.003, 8.498, 7.987], [2.001, 8.496, 7.989], [-2.003, 2.833, 7.988], [-4.005, 5.655, 10.051], [-0.004, 5.646, 10.065], [-6.007, 7.07, 9.993], [-0.004, 11.306, 10.074], [-2.001, 7.076, 9.999], [1.996, 7.07, 10.003], [5.999, 7.067, 10.003], [3.996, 5.644, 10.079], [2.005, 3.226, 11.512], [-2.005, 3.233, 11.515], [1.991, 8.892, 11.519], [-2.005, 8.893, 11.525], [-4.009, 4.347, 12.128], [0.004, 4.331, 12.148], [-0.003, 10.003, 12.172], [3.997, 4.336, 12.176], [-1.968, 4.68, 15.67], [4.209, 7.755, 15.677], [-0.247, 1.369, 16.287], [0.586, 8.311, 16.288], [1.689, 4.276, 16.288], [-3.611, 7.794, 16.296], [-5.481, 5.253, 17.182], [3.316, 6.317, 17.199], [-0.973, 6.041, 17.196], [6.003, 4.634, 17.246], [-0.585, 3.705, 17.972], [2.035, 1.858, 17.99], [2.904, 8.677, 18.003], [5.562, 6.836, 18.022], [-3.267, 5.585, 18.032], [0.287, 10.584, 18.092], [3.828, 4.216, 18.155], [-1.519, 8.141, 18.186], [1.144, 6.236, 18.213], [-2.847, 3.363, 19.569], [-0.189, 1.503, 19.6], [-5.507, 5.259, 19.649], [1.591, 3.98, 19.665], [-1.084, 5.888, 19.669], [3.37, 6.518, 19.673], [-3.748, 7.759, 19.691], [0.722, 8.423, 19.712], [6.054, 4.652, 19.714], [-0.633, 3.681, 21.209], [2.035, 1.797, 21.217], [5.602, 6.847, 21.223], [2.94, 8.728, 21.229], [-3.3, 5.564, 21.228], [0.268, 10.62, 21.242], [3.819, 4.322, 21.258], [1.149, 6.205, 21.265], [-1.521, 8.09, 21.273], [1.59, 4.0, 22.812], [3.381, 6.524, 22.817], [-2.85, 3.377, 22.803], [-3.745, 7.772, 22.824], [6.044, 4.641, 22.825], [-0.182, 1.49, 22.806], [-1.078, 5.884, 22.811], [0.709, 8.413, 22.83], [-5.519, 5.266, 22.816], [2.034, 1.8, 24.409], [3.819, 4.318, 24.4], [5.604, 6.84, 24.415], [-3.298, 5.577, 24.415], [-1.52, 8.092, 24.414], [0.261, 10.616, 24.42], [-0.634, 3.688, 24.411], [1.148, 6.206, 24.397], [2.935, 8.729, 24.409]]}, "structure_relaxed_in_r2scan": {"lattice_angstrom": [[8.005, 5.66, 0.0], [-8.005, 5.66, 0.0], [1.49, -4.494, 46.786]], "species": ["W", "W", "W", "W", "W", "W", "W", "W", "W", "W", "W", "W", "W", "W", "W", "W", "W", "W", "W", "W", "W", "W", "W", "W", "W", "W", "W", "Be", "Be", "Be", "Te", "Te", "Te", "Te", "Te", "Te", "Te", "Te", "Te", "Te", "Be", "Be", "Be", "Be", "Te", "Be", "Te", "Te", "Te", "Be", "Be", "Be", "Be", "Be", "Be", "Be", "Te", "Te", "Te", "Te", "Te", "Te", "Te", "Te", "Be", "Be", "Be", "Be", "Te", "Te", "Te", "Te", "Be", "Be", "Be", "Be", "Te", "Te", "Te", "Te", "Be", "Be", "Be", "Be", "Te", "Te", "Te", "Te", "Be", "Be", "Be", "Be", "Te", "Te", "Te", "Te", "Be", "Be", "Be", "Be", "Te", "Te", "Te", "Te", "Be", "Be", "Be", "Be", "Te", "Te", "Te", "Te", "Be", "Be", "Be", "Be", "Te", "Te", "Te", "Te", "Be", "Be", "Be", "Be", "Be", "Be", "Te", "Be", "Te", "Te", "Te", "Be", "Be", "Be", "Be", "Be", "Te", "Te", "Te", "Te", "Te", "Te", "Te", "Te", "Te", "Te", "Be", "Be", "Be", "Be", "W", "W", "W", "W", "W", "W", "W", "W", "W", "W", "W", "W", "W", "W", "W", "W", "W", "W", "W", "W", "W", "W", "W", "W", "W", "W", "W", "W", "W", "W", "W", "W", "W", "W", "W", "W", "W", "W", "W", "W", "W", "W", "W", "W", "W"], "cartesian_positions_angstrom": [[5.446, 4.714, -20.858], [0.103, 8.488, -20.84], [-6.117, 5.348, -20.851], [2.77, 6.605, -20.82], [-0.783, 1.591, -20.832], [-3.446, 3.448, -20.817], [-1.684, 5.977, -20.824], [-4.343, 7.86, -20.813], [1.007, 4.098, -20.788], [-0.323, 10.708, -19.298], [2.315, 8.804, -19.254], [1.452, 1.886, -19.235], [-3.911, 5.646, -19.227], [0.528, 6.29, -19.224], [-1.213, 3.788, -19.197], [3.246, 4.399, -19.229], [4.992, 6.897, -19.229], [-2.114, 8.199, -19.221], [5.516, 4.7, -17.775], [-6.166, 5.346, -17.772], [2.606, 6.637, -17.708], [0.147, 8.485, -17.702], [-1.767, 6.072, -17.703], [-0.788, 1.584, -17.7], [-3.421, 3.341, -17.692], [1.211, 4.022, -17.62], [-4.396, 7.866, -17.608], [-0.381, 10.668, -16.768], [-3.966, 5.497, -16.663], [-1.176, 3.906, -16.669], [3.523, 4.604, -15.934], [0.353, 6.21, -15.925], [2.424, 8.91, -15.907], [1.362, 1.73, -15.876], [-2.997, 7.01, -15.278], [-2.186, 2.298, -15.348], [-0.002, 9.986, -12.174], [0.003, 4.333, -12.132], [-4.011, 4.332, -12.117], [4.006, 4.336, -12.093], [-2.004, 3.189, -11.567], [1.994, 8.864, -11.53], [-1.993, 8.852, -11.544], [1.999, 3.203, -11.525], [6.006, 7.06, -9.998], [-0.004, 11.296, -10.077], [2.0, 7.062, -9.984], [-1.999, 7.056, -9.991], [-6.008, 7.054, -9.991], [0.004, 5.641, -10.054], [-4.004, 5.642, -10.05], [4.004, 5.651, -10.031], [-1.998, 2.832, -7.992], [2.0, 8.496, -7.987], [1.998, 2.831, -7.989], [-1.999, 8.492, -7.991], [-0.002, 9.914, -8.018], [-0.0, 4.252, -8.01], [4.002, 4.249, -8.002], [-4.001, 4.251, -8.008], [2.001, 7.075, -6.004], [-2.001, 7.075, -6.004], [-2.001, 1.415, -6.004], [2.001, 1.415, -6.004], [-4.002, 5.66, -6.004], [-8.005, 5.66, -6.004], [0.0, 5.66, -6.004], [4.002, 5.66, -6.004], [-4.002, 4.245, -4.002], [0.0, 9.905, -4.002], [0.0, 4.245, -4.002], [4.002, 4.245, -4.002], [-2.001, 8.49, -4.002], [2.001, 2.83, -4.002], [2.001, 8.49, -4.002], [-2.001, 2.83, -4.002], [-2.001, 7.075, -2.001], [2.001, 1.415, -2.001], [2.001, 7.075, -2.001], [-2.001, 1.415, -2.001], [0.0, 0.0, -2.001], [4.002, 5.66, -2.001], [-4.002, 5.66, -2.001], [0.0, 5.66, -2.001], [0.0, 9.905, 0.0], [4.002, 4.245, 0.0], [-4.002, 4.245, 0.0], [0.0, 4.245, 0.0], [2.001, 2.83, 0.0], [-2.001, 2.83, 0.0], [-2.001, 8.49, 0.0], [2.001, 8.49, 0.0], [2.001, 1.415, 2.001], [-2.001, 1.415, 2.001], [-2.001, 7.075, 2.001], [2.001, 7.075, 2.001], [4.002, 5.66, 2.001], [0.0, 5.66, 2.001], [-8.005, 5.66, 2.001], [-4.002, 5.66, 2.001], [4.002, 4.245, 4.002], [0.0, 4.245, 4.002], [0.0, 9.905, 4.002], [-4.002, 4.245, 4.002], [-2.001, 2.83, 4.002], [2.001, 8.49, 4.002], [2.001, 2.83, 4.002], [-2.001, 8.49, 4.002], [-2.001, 1.415, 6.004], [2.001, 7.075, 6.004], [2.001, 1.415, 6.004], [-2.001, 7.075, 6.004], [0.0, 5.66, 6.004], [-4.002, 5.66, 6.004], [4.002, 5.66, 6.004], [0.0, 0.0, 6.004], [-4.001, 4.254, 8.014], [-0.001, 4.253, 8.012], [-0.0, 9.915, 8.02], [4.002, 4.255, 8.02], [2.001, 2.834, 7.989], [-2.001, 8.494, 7.99], [2.002, 8.493, 7.991], [-2.002, 2.831, 7.991], [-4.003, 5.647, 10.057], [0.003, 5.644, 10.058], [-6.004, 7.06, 9.992], [-0.002, 11.303, 10.073], [-1.999, 7.062, 9.995], [2.003, 7.062, 9.999], [6.002, 7.064, 10.003], [4.004, 5.642, 10.075], [2.009, 3.21, 11.526], [-2.002, 3.216, 11.541], [2.0, 8.869, 11.541], [-2.002, 8.868, 11.54], [-4.008, 4.347, 12.139], [0.01, 4.334, 12.137], [-0.002, 9.992, 12.163], [4.004, 4.331, 12.165], [-1.957, 4.692, 15.669], [4.181, 7.741, 15.66], [-0.246, 1.359, 16.275], [0.606, 8.326, 16.322], [1.714, 4.351, 16.284], [-3.604, 7.815, 16.334], [-5.478, 5.255, 17.12], [3.324, 6.254, 17.114], [-0.949, 6.078, 17.115], [5.972, 4.648, 17.162], [-0.589, 3.68, 17.98], [2.013, 1.886, 18.024], [2.925, 8.674, 18.02], [5.558, 6.87, 18.043], [-3.263, 5.546, 18.066], [0.281, 10.595, 18.133], [3.827, 4.217, 18.195], [-1.528, 8.146, 18.207], [1.142, 6.235, 18.236], [-2.838, 3.362, 19.582], [-0.193, 1.491, 19.599], [-5.516, 5.258, 19.636], [1.589, 3.98, 19.65], [-1.083, 5.895, 19.654], [3.37, 6.52, 19.657], [-3.751, 7.743, 19.658], [0.72, 8.424, 19.675], [6.048, 4.64, 19.69], [-0.634, 3.682, 21.205], [2.032, 1.798, 21.222], [5.601, 6.844, 21.221], [2.939, 8.719, 21.224], [-3.296, 5.563, 21.228], [0.266, 10.617, 21.246], [3.818, 4.31, 21.252], [1.15, 6.203, 21.261], [-1.516, 8.09, 21.268], [1.593, 3.994, 22.798], [3.377, 6.514, 22.806], [-2.852, 3.37, 22.805], [-3.744, 7.766, 22.805], [6.047, 4.632, 22.821], [-0.182, 1.484, 22.787], [-1.074, 5.881, 22.798], [0.708, 8.406, 22.808], [-5.522, 5.258, 22.818], [2.033, 1.793, 24.395], [3.821, 4.312, 24.393], [5.604, 6.826, 24.389], [-3.298, 5.57, 24.394], [-1.522, 8.087, 24.393], [0.264, 10.607, 24.401], [-0.63, 3.678, 24.381], [1.151, 6.206, 24.374], [2.935, 8.719, 24.39]]}}, {"contact_face": "(110)", "contact_strains_percent": [3.1, 3.1], "area_angstrom2": 45.3, "formula": "Be24Te26W42", "electron_barrier_eV": 1.61, "hole_barrier_eV": 0.8, "interface_energy_J_per_m2": 2.23, "k_mesh": [6, 4, 1], "largest_force_eV_per_angstrom": 0.108, "relaxation_settled": true, "thickest_mixed_layer_angstrom": 0.0, "contact_atoms": 42, "contact_atoms_over_3.6_angstrom_from_the_semiconductors": 32, "structure_from_the_learned_potential": {"lattice_angstrom": [[0.0, 5.66, 0.0], [-8.005, 0.0, 0.0], [-1.352, -1.883, 41.572]], "species": ["W", "W", "W", "W", "W", "W", "W", "W", "W", "W", "W", "W", "Be", "Te", "Te", "Te", "Te", "Be", "Be", "Be", "Be", "Te", "Te", "Te", "Te", "Be", "Be", "Te", "Te", "Be", "Be", "Te", "Te", "Be", "Be", "Te", "Te", "Be", "Be", "Te", "Te", "Be", "Be", "Te", "Te", "Be", "Be", "Te", "Te", "Be", "Be", "Te", "Te", "Be", "Be", "Be", "Be", "Te", "Te", "Te", "Te", "Be", "W", "W", "W", "W", "W", "W", "W", "W", "W", "W", "W", "W", "W", "W", "W", "W", "W", "W", "W", "W", "W", "W", "W", "W", "W", "W", "W", "W", "W", "W"], "cartesian_positions_angstrom": [[-6.078, 1.743, -16.443], [-0.726, 3.648, -16.4], [-3.418, 5.486, -16.397], [-6.076, 4.572, -16.398], [-3.383, 2.67, -16.375], [-0.756, 0.804, -16.37], [-2.07, 1.727, -14.297], [-4.784, 3.496, -14.259], [-4.743, 0.794, -14.254], [-7.367, 5.632, -14.248], [-7.408, 2.684, -14.242], [-2.051, 4.561, -14.174], [-6.037, 1.83, -12.442], [-3.904, 4.897, -12.142], [-0.239, 4.196, -12.075], [-1.983, 1.52, -10.084], [-6.024, 1.391, -10.011], [-0.077, 5.728, -9.887], [-3.927, 0.15, -9.818], [-1.986, 2.792, -8.021], [-6.013, 2.859, -8.006], [-3.988, 4.225, -8.004], [-0.01, 4.238, -7.99], [-6.004, 1.415, -6.004], [-2.001, 1.415, -6.004], [-4.002, 0.0, -6.004], [0.0, 0.0, -6.004], [-4.002, 4.245, -4.002], [0.0, 4.245, -4.002], [-2.001, 2.83, -4.002], [-6.004, 2.83, -4.002], [-2.001, 1.415, -2.001], [-6.004, 1.415, -2.001], [0.0, 0.0, -2.001], [-4.002, 0.0, -2.001], [0.0, 4.245, 0.0], [-4.002, 4.245, 0.0], [-6.004, 2.83, 0.0], [-2.001, 2.83, 0.0], [-6.004, 1.415, 2.001], [-2.001, 1.415, 2.001], [-4.002, 0.0, 2.001], [0.0, 0.0, 2.001], [-4.002, 4.245, 4.002], [0.0, 4.245, 4.002], [-2.001, 2.83, 4.002], [-6.004, 2.83, 4.002], [-2.001, 1.415, 6.004], [-6.004, 1.415, 6.004], [0.0, 0.0, 6.004], [-4.002, 0.0, 6.004], [-4.016, 4.235, 7.985], [-7.993, 4.224, 8.003], [-2.014, 2.857, 8.006], [-5.992, 2.79, 8.022], [-7.938, 0.149, 9.818], [-4.082, 5.724, 9.88], [-2.027, 1.391, 10.013], [-5.989, 1.514, 10.083], [-4.253, 4.198, 12.077], [-7.911, 4.906, 12.146], [-2.053, 1.844, 12.442], [-6.063, 4.57, 14.18], [-3.416, 2.696, 14.249], [-3.377, 5.634, 14.255], [-0.755, 0.801, 14.258], [-0.794, 3.511, 14.266], [-6.086, 1.737, 14.302], [-4.772, 0.813, 16.376], [-7.398, 2.679, 16.382], [-2.087, 4.58, 16.406], [-7.433, 5.496, 16.404], [-4.741, 3.656, 16.408], [-2.089, 1.752, 16.449], [-0.75, 3.634, 18.603], [-0.748, 0.805, 18.596], [-3.421, 5.521, 18.602], [-6.088, 4.577, 18.589], [-3.425, 2.689, 18.596], [-6.088, 1.746, 18.597], [-2.087, 4.576, 20.788], [-2.088, 1.746, 20.792], [-4.755, 0.802, 20.79], [-7.422, 5.518, 20.788], [-4.755, 3.632, 20.79], [-7.423, 2.689, 20.791], [-3.423, 5.517, 22.983], [-3.422, 2.688, 22.99], [-6.089, 1.745, 22.976], [-0.759, 0.8, 22.983], [-6.087, 4.575, 22.983], [-0.754, 3.631, 22.976]]}, "structure_relaxed_in_r2scan": {"lattice_angstrom": [[0.0, 5.66, 0.0], [-8.005, 0.0, 0.0], [-1.356, -1.883, 41.551]], "species": ["W", "W", "W", "W", "W", "W", "W", "W", "W", "W", "W", "W", "Be", "Te", "Te", "Te", "Te", "Be", "Be", "Be", "Be", "Te", "Te", "Te", "Te", "Be", "Be", "Te", "Te", "Be", "Be", "Te", "Te", "Be", "Be", "Te", "Te", "Be", "Be", "Te", "Te", "Be", "Be", "Te", "Te", "Be", "Be", "Te", "Te", "Be", "Be", "Te", "Te", "Be", "Be", "Be", "Be", "Te", "Te", "Te", "Te", "Be", "W", "W", "W", "W", "W", "W", "W", "W", "W", "W", "W", "W", "W", "W", "W", "W", "W", "W", "W", "W", "W", "W", "W", "W", "W", "W", "W", "W", "W", "W"], "cartesian_positions_angstrom": [[-6.067, 1.743, -16.428], [-0.718, 3.634, -16.379], [-3.4, 5.497, -16.383], [-6.066, 4.569, -16.382], [-3.378, 2.672, -16.348], [-0.731, 0.801, -16.341], [-2.058, 1.723, -14.198], [-4.755, 3.474, -14.24], [-4.732, 0.79, -14.242], [-7.362, 5.643, -14.228], [-7.408, 2.684, -14.234], [-2.053, 4.582, -14.191], [-6.009, 1.826, -12.462], [-3.904, 4.921, -12.15], [-0.245, 4.17, -12.095], [-1.991, 1.526, -10.081], [-6.03, 1.407, -10.028], [-0.076, 5.759, -9.852], [-3.944, 0.164, -9.803], [-1.988, 2.799, -8.018], [-6.014, 2.852, -8.015], [-3.99, 4.225, -8.003], [-0.013, 4.238, -7.989], [-6.004, 1.415, -6.004], [-2.001, 1.415, -6.004], [-4.002, 0.0, -6.004], [0.0, 0.0, -6.004], [-4.002, 4.245, -4.002], [0.0, 4.245, -4.002], [-2.001, 2.83, -4.002], [-6.004, 2.83, -4.002], [-2.001, 1.415, -2.001], [-6.004, 1.415, -2.001], [0.0, 0.0, -2.001], [-4.002, 0.0, -2.001], [0.0, 4.245, 0.0], [-4.002, 4.245, 0.0], [-6.004, 2.83, 0.0], [-2.001, 2.83, 0.0], [-6.004, 1.415, 2.001], [-2.001, 1.415, 2.001], [-4.002, 0.0, 2.001], [0.0, 0.0, 2.001], [-4.002, 4.245, 4.002], [0.0, 4.245, 4.002], [-2.001, 2.83, 4.002], [-6.004, 2.83, 4.002], [-2.001, 1.415, 6.004], [-6.004, 1.415, 6.004], [0.0, 0.0, 6.004], [-4.002, 0.0, 6.004], [-4.02, 4.24, 7.99], [-7.998, 4.226, 8.004], [-2.017, 2.851, 8.018], [-5.994, 2.8, 8.019], [-7.955, 0.166, 9.806], [-4.087, 5.756, 9.859], [-2.037, 1.408, 10.033], [-6.001, 1.528, 10.083], [-4.258, 4.185, 12.102], [-7.921, 4.927, 12.156], [-2.016, 1.835, 12.468], [-6.079, 4.561, 14.197], [-3.427, 2.685, 14.24], [-3.378, 5.652, 14.236], [-0.749, 0.792, 14.25], [-0.772, 3.482, 14.247], [-6.078, 1.743, 14.212], [-4.755, 0.802, 16.35], [-7.401, 2.674, 16.355], [-2.082, 4.571, 16.391], [-7.423, 5.498, 16.39], [-4.74, 3.638, 16.388], [-2.084, 1.744, 16.435], [-0.748, 3.628, 18.586], [-0.74, 0.808, 18.587], [-3.413, 5.512, 18.586], [-6.082, 4.569, 18.581], [-3.422, 2.675, 18.587], [-6.081, 1.738, 18.587], [-2.083, 4.568, 20.773], [-2.083, 1.74, 20.781], [-4.748, 0.797, 20.78], [-7.414, 5.514, 20.779], [-4.749, 3.628, 20.779], [-7.414, 2.686, 20.786], [-3.415, 5.514, 22.973], [-3.414, 2.686, 22.979], [-6.083, 1.743, 22.972], [-0.753, 0.788, 22.971], [-6.078, 4.579, 22.973], [-0.744, 3.626, 22.974]]}}, {"contact_face": "(110)", "contact_strains_percent": [2.6, -4.3], "area_angstrom2": 90.6, "formula": "Be49Te54W78", "electron_barrier_eV": 1.12, "hole_barrier_eV": 1.28, "interface_energy_J_per_m2": 2.4, "rough_electron_barriers_at_the_semiconductors_upper_and_lower_faces_from_the_field_in_its_middle_eV": [1.06, 1.19], "k_mesh": [4, 2, 1], "largest_force_eV_per_angstrom": 0.116, "relaxation_settled": true, "thickest_mixed_layer_angstrom": 0.0, "contact_atoms": 78, "contact_atoms_over_3.6_angstrom_from_the_semiconductors": 52, "structure_from_the_learned_potential": {"lattice_angstrom": [[4.002, 5.66, 0.0], [-12.007, 5.66, 0.0], [-6.444, 0.319, 40.436]], "species": ["W", "W", "W", "W", "W", "W", "W", "W", "W", "W", "W", "W", "W", "W", "W", "W", "W", "W", "W", "W", "W", "W", "W", "W", "W", "W", "Be", "Be", "Te", "Te", "Te", "Te", "Te", "Te", "Te", "Te", "Be", "Be", "Te", "Be", "Be", "Be", "Be", "Be", "Te", "Te", "Be", "Te", "Te", "Te", "Te", "Te", "Te", "Be", "Be", "Be", "Be", "Te", "Te", "Te", "Te", "Be", "Be", "Be", "Be", "Te", "Te", "Te", "Te", "Be", "Be", "Be", "Be", "Te", "Te", "Te", "Te", "Be", "Be", "Be", "Be", "Te", "Te", "Te", "Te", "Be", "Be", "Be", "Be", "Te", "Te", "Te", "Te", "Be", "Be", "Be", "Be", "Te", "Te", "Te", "Te", "Be", "Be", "Be", "Be", "Te", "Te", "Te", "Be", "Te", "Be", "Be", "Be", "Be", "Te", "Be", "Be", "Be", "Te", "Te", "Te", "Te", "Te", "Te", "Te", "Te", "Be", "Be", "Be", "W", "W", "W", "W", "W", "W", "W", "W", "W", "W", "W", "W", "W", "W", "W", "W", "W", "W", "W", "W", "W", "W", "W", "W", "W", "W", "W", "W", "W", "W", "W", "W", "W", "W", "W", "W", "W", "W", "W", "W", "W", "W", "W", "W", "W", "W", "W", "W", "W", "W", "W", "W"], "cartesian_positions_angstrom": [[-3.614, 9.307, -16.928], [0.061, 2.383, -16.931], [-9.779, 5.841, -16.939], [-1.435, 7.126, -16.898], [3.448, 5.38, -16.918], [-9.156, 8.448, -16.893], [-7.015, 6.251, -16.88], [-6.387, 8.859, -16.884], [0.683, 4.949, -16.86], [-2.707, 1.902, -16.855], [-4.253, 6.684, -16.852], [-4.852, 4.092, -16.841], [-2.087, 4.52, -16.838], [-10.905, 6.97, -14.803], [-2.544, 8.178, -14.75], [2.418, 6.47, -14.72], [-8.685, 4.737, -14.718], [-7.436, 9.992, -14.699], [-5.326, 7.756, -14.662], [-3.083, 5.651, -14.632], [-8.103, 7.349, -14.623], [-1.053, 3.365, -14.597], [-5.953, 5.17, -14.549], [-0.345, 6.038, -14.54], [-3.809, 2.998, -14.52], [1.768, 3.866, -14.521], [-2.637, 1.958, -12.728], [-1.405, 7.362, -12.723], [-10.103, 5.71, -12.633], [-3.679, 9.097, -12.52], [-8.496, 8.977, -12.429], [-4.242, 4.742, -12.354], [0.062, 4.398, -12.344], [-2.037, 1.39, -10.254], [-1.908, 6.995, -10.199], [-6.023, 7.164, -10.079], [-4.043, 5.749, -10.011], [0.04, 5.584, -9.997], [-10.033, 7.229, -9.765], [-0.004, 0.333, -9.536], [-7.992, 6.039, -9.44], [-1.942, 8.45, -8.083], [-2.034, 2.812, -8.072], [-5.991, 8.452, -8.022], [-3.996, 4.245, -8.088], [-0.039, 4.241, -8.009], [1.97, 2.93, -7.84], [-7.972, 4.171, -8.008], [-8.004, 9.898, -7.972], [-6.004, 7.075, -6.004], [-2.001, 7.075, -6.004], [-10.006, 7.075, -6.004], [-2.001, 1.415, -6.004], [-8.005, 5.66, -6.004], [-4.002, 5.66, -6.004], [0.0, 0.0, -6.004], [0.0, 5.66, -6.004], [-8.005, 4.245, -4.002], [-4.002, 4.245, -4.002], [-8.005, 9.905, -4.002], [0.0, 4.245, -4.002], [-6.004, 8.49, -4.002], [-6.004, 2.83, -4.002], [2.001, 2.83, -4.002], [-2.001, 2.83, -4.002], [-6.004, 7.075, -2.001], [-2.001, 7.075, -2.001], [-10.006, 7.075, -2.001], [-2.001, 1.415, -2.001], [-8.005, 5.66, -2.001], [-4.002, 5.66, -2.001], [0.0, 0.0, -2.001], [0.0, 5.66, -2.001], [-8.005, 4.245, 0.0], [-4.002, 4.245, 0.0], [-8.005, 9.905, 0.0], [0.0, 4.245, 0.0], [-6.004, 8.49, 0.0], [-6.004, 2.83, 0.0], [2.001, 2.83, 0.0], [-2.001, 2.83, 0.0], [-6.004, 7.075, 2.001], [-2.001, 7.075, 2.001], [-10.006, 7.075, 2.001], [-2.001, 1.415, 2.001], [-8.005, 5.66, 2.001], [-4.002, 5.66, 2.001], [0.0, 0.0, 2.001], [0.0, 5.66, 2.001], [-8.005, 4.245, 4.002], [-4.002, 4.245, 4.002], [-8.005, 9.905, 4.002], [0.0, 4.245, 4.002], [-6.004, 8.49, 4.002], [-6.004, 2.83, 4.002], [2.001, 2.83, 4.002], [-2.001, 2.83, 4.002], [-6.004, 7.075, 6.004], [-2.001, 7.075, 6.004], [-10.006, 7.075, 6.004], [-2.001, 1.415, 6.004], [-8.005, 5.66, 6.004], [-4.002, 5.66, 6.004], [0.0, 0.0, 6.004], [0.0, 5.66, 6.004], [-7.984, 4.105, 7.972], [-0.002, 4.228, 7.991], [-4.009, 4.274, 8.026], [-9.993, 8.552, 7.878], [-8.02, 9.939, 8.06], [-2.036, 2.875, 7.983], [-6.059, 8.489, 8.036], [-1.93, 8.44, 8.049], [-8.02, 5.853, 9.495], [-9.972, 7.099, 9.755], [-0.037, 0.283, 9.844], [0.058, 5.649, 9.916], [-3.945, 5.7, 9.978], [-2.102, 1.552, 10.065], [-6.029, 7.005, 10.12], [-1.901, 7.038, 10.134], [0.181, 4.508, 12.234], [-4.042, 4.728, 12.25], [-8.65, 8.557, 12.386], [-3.753, 9.273, 12.405], [-11.815, 6.046, 12.407], [-6.542, 7.09, 12.592], [-2.514, 1.982, 12.586], [-1.307, 7.346, 12.618], [-5.757, 5.308, 14.374], [-3.645, 3.091, 14.422], [-0.183, 6.149, 14.434], [1.896, 3.956, 14.482], [-2.935, 5.774, 14.511], [-0.894, 3.475, 14.513], [-7.291, 10.047, 14.535], [-5.128, 7.9, 14.561], [-1.425, 0.906, 14.545], [-10.599, 7.038, 14.573], [-2.395, 8.316, 14.591], [-8.548, 4.882, 14.65], [-7.864, 7.424, 14.669], [-1.906, 4.618, 16.712], [-4.679, 4.199, 16.72], [0.862, 5.057, 16.743], [0.245, 2.45, 16.753], [-4.057, 6.789, 16.759], [3.642, 5.483, 16.762], [-2.54, 2.005, 16.757], [-7.44, 3.768, 16.796], [-1.269, 7.24, 16.772], [-6.209, 8.971, 16.81], [-8.983, 8.553, 16.812], [-6.801, 6.354, 16.827], [-9.613, 5.944, 16.833], [-3.594, 3.105, 19.008], [-2.982, 5.708, 19.012], [-5.743, 5.274, 19.036], [-2.362, 8.322, 19.026], [-5.13, 7.89, 19.044], [-7.905, 7.454, 19.056], [-10.689, 7.019, 19.043], [-8.523, 4.841, 19.059], [-7.294, 10.067, 19.052], [1.938, 3.975, 19.027], [-0.832, 3.534, 19.011], [-1.446, 0.925, 19.023], [-0.215, 6.143, 19.008], [-4.674, 4.191, 21.284], [-4.065, 6.8, 21.289], [-6.828, 6.362, 21.311], [-7.452, 3.753, 21.303], [-6.212, 8.98, 21.313], [-8.986, 8.537, 21.301], [0.246, 2.441, 21.293], [-9.606, 5.925, 21.316], [3.639, 5.496, 21.306], [0.862, 5.056, 21.273], [-1.908, 4.621, 21.275], [-2.518, 2.013, 21.282], [-1.291, 7.238, 21.27]]}, "structure_relaxed_in_r2scan": {"lattice_angstrom": [[4.002, 5.66, 0.0], [-12.007, 5.66, 0.0], [-6.385, 0.355, 40.462]], "species": ["W", "W", "W", "W", "W", "W", "W", "W", "W", "W", "W", "W", "W", "W", "W", "W", "W", "W", "W", "W", "W", "W", "W", "W", "W", "W", "Be", "Be", "Te", "Te", "Te", "Te", "Te", "Te", "Te", "Te", "Be", "Be", "Te", "Be", "Be", "Be", "Be", "Be", "Te", "Te", "Be", "Te", "Te", "Te", "Te", "Te", "Te", "Be", "Be", "Be", "Be", "Te", "Te", "Te", "Te", "Be", "Be", "Be", "Be", "Te", "Te", "Te", "Te", "Be", "Be", "Be", "Be", "Te", "Te", "Te", "Te", "Be", "Be", "Be", "Be", "Te", "Te", "Te", "Te", "Be", "Be", "Be", "Be", "Te", "Te", "Te", "Te", "Be", "Be", "Be", "Be", "Te", "Te", "Te", "Te", "Be", "Be", "Be", "Be", "Te", "Te", "Te", "Be", "Te", "Be", "Be", "Be", "Be", "Te", "Be", "Be", "Be", "Te", "Te", "Te", "Te", "Te", "Te", "Te", "Te", "Be", "Be", "Be", "W", "W", "W", "W", "W", "W", "W", "W", "W", "W", "W", "W", "W", "W", "W", "W", "W", "W", "W", "W", "W", "W", "W", "W", "W", "W", "W", "W", "W", "W", "W", "W", "W", "W", "W", "W", "W", "W", "W", "W", "W", "W", "W", "W", "W", "W", "W", "W", "W", "W", "W", "W"], "cartesian_positions_angstrom": [[-3.643, 9.325, -16.919], [0.044, 2.379, -16.897], [-9.802, 5.852, -16.91], [-1.465, 7.141, -16.901], [3.431, 5.4, -16.903], [-9.186, 8.454, -16.887], [-7.027, 6.258, -16.9], [-6.409, 8.877, -16.896], [0.651, 4.961, -16.859], [-2.722, 1.911, -16.855], [-4.271, 6.7, -16.868], [-4.877, 4.097, -16.858], [-2.11, 4.535, -16.856], [-10.906, 6.936, -14.707], [-2.573, 8.226, -14.744], [2.398, 6.479, -14.699], [-8.708, 4.747, -14.674], [-7.482, 9.982, -14.719], [-5.351, 7.778, -14.668], [-3.122, 5.669, -14.657], [-8.063, 7.36, -14.674], [-1.073, 3.368, -14.613], [-5.941, 5.194, -14.598], [-0.4, 6.057, -14.574], [-3.814, 3.01, -14.564], [1.722, 3.891, -14.586], [-2.524, 2.146, -12.736], [-1.459, 7.364, -12.767], [-10.304, 5.523, -12.541], [-3.814, 8.969, -12.5], [-8.595, 8.854, -12.486], [-4.3, 4.744, -12.364], [0.036, 4.454, -12.359], [-2.017, 1.424, -10.242], [-1.911, 7.004, -10.17], [-6.053, 7.156, -10.068], [-4.042, 5.769, -10.011], [0.056, 5.617, -10.014], [-10.02, 7.24, -9.753], [0.009, 0.322, -9.584], [-8.009, 6.014, -9.448], [-1.943, 8.441, -8.099], [-2.019, 2.816, -8.08], [-6.004, 8.448, -8.031], [-3.993, 4.248, -8.073], [-0.024, 4.255, -8.008], [1.981, 2.934, -7.844], [-7.982, 4.163, -7.99], [-8.001, 9.909, -7.965], [-6.004, 7.075, -6.004], [-2.001, 7.075, -6.004], [-10.006, 7.075, -6.004], [-2.001, 1.415, -6.004], [-8.005, 5.66, -6.004], [-4.002, 5.66, -6.004], [0.0, 0.0, -6.004], [0.0, 5.66, -6.004], [-8.005, 4.245, -4.002], [-4.002, 4.245, -4.002], [-8.005, 9.905, -4.002], [0.0, 4.245, -4.002], [-6.004, 8.49, -4.002], [-6.004, 2.83, -4.002], [2.001, 2.83, -4.002], [-2.001, 2.83, -4.002], [-6.004, 7.075, -2.001], [-2.001, 7.075, -2.001], [-10.006, 7.075, -2.001], [-2.001, 1.415, -2.001], [-8.005, 5.66, -2.001], [-4.002, 5.66, -2.001], [0.0, 0.0, -2.001], [0.0, 5.66, -2.001], [-8.005, 4.245, 0.0], [-4.002, 4.245, 0.0], [-8.005, 9.905, 0.0], [0.0, 4.245, 0.0], [-6.004, 8.49, 0.0], [-6.004, 2.83, 0.0], [2.001, 2.83, 0.0], [-2.001, 2.83, 0.0], [-6.004, 7.075, 2.001], [-2.001, 7.075, 2.001], [-10.006, 7.075, 2.001], [-2.001, 1.415, 2.001], [-8.005, 5.66, 2.001], [-4.002, 5.66, 2.001], [0.0, 0.0, 2.001], [0.0, 5.66, 2.001], [-8.005, 4.245, 4.002], [-4.002, 4.245, 4.002], [-8.005, 9.905, 4.002], [0.0, 4.245, 4.002], [-6.004, 8.49, 4.002], [-6.004, 2.83, 4.002], [2.001, 2.83, 4.002], [-2.001, 2.83, 4.002], [-6.004, 7.075, 6.004], [-2.001, 7.075, 6.004], [-10.006, 7.075, 6.004], [-2.001, 1.415, 6.004], [-8.005, 5.66, 6.004], [-4.002, 5.66, 6.004], [0.0, 0.0, 6.004], [0.0, 5.66, 6.004], [-7.988, 4.104, 7.959], [0.004, 4.238, 7.989], [-4.004, 4.284, 8.023], [-9.993, 8.546, 7.886], [-8.027, 9.936, 8.048], [-2.031, 2.877, 7.99], [-6.063, 8.479, 8.052], [-1.927, 8.439, 8.065], [-8.027, 5.821, 9.527], [-9.981, 7.075, 9.726], [-0.053, 0.289, 9.853], [0.07, 5.672, 9.927], [-3.949, 5.736, 9.993], [-2.1, 1.576, 10.054], [-6.052, 7.001, 10.103], [-1.895, 7.052, 10.126], [0.189, 4.562, 12.258], [-4.062, 4.764, 12.298], [-8.691, 8.504, 12.41], [-3.892, 9.164, 12.4], [-11.857, 6.087, 12.412], [-6.422, 7.081, 12.643], [-2.514, 1.977, 12.663], [-1.335, 7.384, 12.681], [-5.696, 5.375, 14.461], [-3.604, 3.146, 14.491], [-0.177, 6.191, 14.482], [1.894, 4.011, 14.496], [-2.9, 5.821, 14.558], [-0.872, 3.531, 14.557], [-7.247, 10.13, 14.592], [-5.102, 7.936, 14.604], [-1.398, 0.957, 14.569], [-10.583, 7.086, 14.563], [-2.368, 8.391, 14.596], [-8.484, 4.906, 14.655], [-7.839, 7.483, 14.674], [-1.877, 4.671, 16.77], [-4.645, 4.244, 16.757], [0.894, 5.108, 16.767], [0.276, 2.494, 16.765], [-4.017, 6.849, 16.79], [3.675, 5.531, 16.779], [-2.507, 2.059, 16.786], [-7.409, 3.819, 16.819], [-1.246, 7.289, 16.802], [-6.176, 9.022, 16.837], [-8.954, 8.596, 16.818], [-6.776, 6.405, 16.844], [-9.576, 5.994, 16.84], [-3.561, 3.149, 19.044], [-2.952, 5.76, 19.05], [-5.715, 5.318, 19.071], [-2.327, 8.37, 19.062], [-5.095, 7.938, 19.073], [-7.873, 7.504, 19.082], [-10.655, 7.07, 19.057], [-8.485, 4.892, 19.081], [-7.262, 10.115, 19.073], [1.975, 4.025, 19.048], [-0.797, 3.584, 19.039], [-1.413, 0.975, 19.047], [-0.182, 6.195, 19.043], [-4.642, 4.232, 21.312], [-4.029, 6.846, 21.32], [-6.792, 6.407, 21.326], [-7.416, 3.794, 21.332], [-6.179, 9.026, 21.33], [-8.951, 8.585, 21.316], [0.284, 2.491, 21.301], [-9.568, 5.975, 21.328], [3.674, 5.543, 21.315], [0.899, 5.102, 21.294], [-1.87, 4.671, 21.303], [-2.486, 2.056, 21.301], [-1.256, 7.286, 21.306]]}}], "notes_on_the_results": {"notes": ["in cells 1, 2, 3 and 4 the two interfaces together are rich in the semiconductor's anions, as the search could choose among a face's endings and add atoms; a real contact with fewer to draw on could have another barrier", "the chemical potentials given are in the middle of the range that the two crystals allow; the search could add or remove atoms at those, as if from a reservoir, and the interface energy includes what that gained; had the two crystals been their only source, with pure elements left over, the same cells would give about 2.4 J/m², or less if those elements reacted in turn"]}, "run_times": ["structure search with the learned potential PET-MAD, 5 runs (92 to 195 atoms): 408 to 784 s each on 16 vCPUs (AMD EPYC, Intel Xeon).", "r²SCAN relaxation in our DFT code, 3 runs (92 to 187 atoms): 135 to 663 s each on 16 vCPUs (AMD EPYC).", "r²SCAN single point in our DFT code (187 atoms): 537 s on 60 vCPUs (AMD EPYC).", "r²SCAN relaxation in our DFT code (195 atoms): 574 s on 60 vCPUs (AMD EPYC).", "r²SCAN single point in our DFT code, 2 runs (181 to 195 atoms): 136 to 348 s each on 60 vCPUs (AMD EPYC).", "r²SCAN single point in our DFT code (92 atoms): 153 s on 16 vCPUs (AMD EPYC)."]}